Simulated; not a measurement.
{"formula": "EuSi", "space_group": "Cmcm", "property": "orbital make-up of the electronic states", "method": {"name": "r²SCAN, with Löwdin's projections of the states", "program": "our DFT code", "known_error": "In our tests on 61 crystals, our DFT code and VASP agreed within 0.05 eV on a centre and 1 point on a share nine times in ten, but another choice of orbitals often changes a share by 10 to 60% of itself, and typically moves a centre by 0.1 eV, or by 0.3 for an early metal's d and 0.7 for a metal's p."}, "notes": ["Our DFT code projects the states on free atoms' orbitals, made orthogonal by Löwdin's method, and our own script averages over energy, so counts and shares are approximate.", "A shell's centre is the mean energy of the middle 80% of its filled states, over all its element's atoms, and its marks are the means around their 10% and 90% points. Its count includes its share of the bonds, so a formally empty shell has one too.", "Energies are from the Fermi level, and states are counted down to −12 eV, or −17 for Eu 5d and Si 3p. A shell may have gaps between its marks, so its centre is a mean and needn't be a level. Weight in a distant band can pull a mark far out, and the centre too.", "Densities of states are of both spins, and are converged to about 5%, except beside narrow peaks and in dips. Those at the Fermi level are averaged over about 0.1 eV, so beside a steep edge they take in its tail.", "The rest of the states lies in shells that aren't named, such as most elements' outer s, or in no orbital, as between the atoms. Most metals' empty p shells aren't projected on, so their neighbours' counts and shares take in part of that weight.", "The d shell of Eu is wide enough to take in part of the neighbours' states, so its weight in the filled states and at the Fermi level can be too high.", "These states are calculated without spin–orbit coupling, which would split Eu 4f.", "The remaining notes are on the crystal's structure and ground state.", "r²SCAN puts Eu's filled 4f levels too high, which narrows the gap of a compound of divalent Eu or closes it, and its volume can be 5% too small.", "r²SCAN can choose the wrong magnetic order in a metal."], "structure": {"cell": {"a": 4.577, "b": 11.075, "c": 3.937}, "sites": [["Eu", "4c", 0, 0.1419, 0.25], ["Si", "4c", 0, 0.4345, 0.25]], "relaxed_in": "r²SCAN", "starting_structure": "a calculated one from the Materials Project"}, "values": {"filled_shells": {"Eu 5d": {"electrons_per_atom": 1.7, "centre_eV": -2.32, "lower_mark_eV": -7.6, "upper_mark_eV": -0.3}, "Eu 4f": {"electrons_per_atom": 6.8, "centre_eV": -0.34, "lower_mark_eV": -0.5, "upper_mark_eV": -0.2}, "Si 3p": {"electrons_per_atom": 2.8, "centre_eV": -2.5, "lower_mark_eV": -6.0, "upper_mark_eV": -0.9}}, "states_at_the_fermi_level_per_eV_per_atom": 0.82, "mean_states_per_eV_per_atom_in_ranges_from_the_fermi_level": {"−1.5 to 0 eV": 2.76, "−0.3 to 0 eV": 4.78, "0 to 0.3 eV": 0.51, "0 to 1.5 eV": 0.52}, "shares_at_the_fermi_level_percent": {"Eu 4f": 60, "Eu 5d": 27, "Si 3p": 11, "the rest": 3}, "states_at_the_fermi_level_per_eV_per_atom_of_its_element": {"Eu 5d": 0.44, "Eu 4f": 0.98, "Si 3p": 0.17}}, "ground_state": {"method": "r²SCAN", "program": "our DFT code", "energy_above_hull_meV_per_atom": 0, "magnetic_order": "ferromagnetic"}, "notes_on_the_results": {"notes": ["Within 1.5 eV of the Fermi level the density of states, per eV and atom and averaged over about 0.1 eV, is highest (10.12) at −0.35 eV. It stays above half of that from −0.53 to −0.18 eV. Within 1.5 eV of the Fermi level it is lowest (0.41) at +0.40 eV."]}, "run_times": {"this_property": ["Our DFT code, r²SCAN single point with density of states (4 atoms, 9×9×9 k-mesh, 4,352-point k-mesh for the density of states, spin-polarised): 34 s on 16 vCPUs (AMD EPYC)."]}}